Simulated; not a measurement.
{"formula": "Li2CO3", "space_group": "C2/c", "property": "the electronic and static permittivities, Born charges and optical vibrations at Γ", "method": {"name": "the dielectric response, starting from the crystal as relaxed in r²SCAN", "program": "our DFT code", "run_in": "r²SCAN", "as_run": ["Our DFT code calculated the response to a field and the vibrations at Γ by perturbation theory in r²SCAN, for the relaxed crystal."], "by_quantity": ["birefringence: r²SCAN, of the electrons alone, at long wavelengths; in size", "refractive index: r²SCAN, of the electrons alone, at long wavelengths"], "in_general": "Perturbation theory gives the electronic permittivity and, except in most magnets, the Born charges. Where it can't take the ground state's functional, another stands in. Harmonic vibrations give the ions' part. Against measurements, r²SCAN's electronic permittivity was typically 5% off (HSE06's 2%), at worst 31% high or 66% low, and the top frequency 3%. Across 120 crystals, r²SCAN's static permittivity was typically 4% off below 20, and 21% above. Our DFT code gives the electrons' response and force constants. A repeat uses VASP. Our own scripts take slopes where runs give only forces or Berry phases, impose symmetry and sum rules, find the modes, and apply Gonze and Lee's formulas."}, "notes": ["Our DFT code calculated the response to a field and the vibrations at Γ by perturbation theory in r²SCAN, for the relaxed crystal."], "structure": {"cell": {"a": 8.311, "b": 4.971, "c": 6.13, "beta": 114.1}, "sites": [["Li", "8f", 0.1971, 0.0522, 0.3369], ["C", "4e", 0, 0.5659, 0.25], ["O", "4e", 0, 0.8219, 0.25], ["O", "8f", 0.1468, 0.4352, 0.3136]], "relaxed_in": "r²SCAN", "starting_structure": "a measured one from the Crystallography Open Database"}, "values": {"electronic_permittivity": 2.34, "static_permittivity": 5.2, "refractive_index": 1.528, "birefringence": 0.142, "lowest_optical_vibration_at_Γ_in_cm⁻¹": 97, "highest_vibration_at_Γ_without_the_longitudinal_shift_in_cm⁻¹": 1489, "highest_vibration_at_Γ_with_the_longitudinal_shift_in_cm⁻¹": 1624}, "notes_on_the_results": {"notes": ["Electronic permittivity ε∞, with the ions held: 2.48 along b, and from 2.05 to 2.48 in the plane of a and c, with a mean of 2.34. Well below the gap and above the vibrations, the mean gives a refractive index of 1.528, and the birefringence is 0.142.", "Born charges in e, as means over directions: Li +1.06, C +2.07 (principal values +0.46, +2.84 and +2.90), O1 −1.37 (principal values −2.27, −1.14 and −0.69), O2 −1.41 (principal values −2.32, −1.04 and −0.86).", "Static permittivity, with the ions free and the cell held: 4.82 along b, and from 4.93 to 5.99 in the plane of a and c, with a mean of 5.24. Of the 2.91 that the ions add to the mean, 0.65 comes from the vibration at 359 cm⁻¹ (kinetic energy 68% Li and 29% O), 0.57 from that at 138 cm⁻¹ (87% O and 12% Li) and 0.39 from that at 508 cm⁻¹ (83% Li and 15% O). The polar vibrations' mean frequency, weighted by what each adds and taken over inverse squares, is 263 cm⁻¹.", "Optical vibrations at Γ, without the longitudinal shift, run from 97 to 1489 cm⁻¹, and number 33. The lowest one's kinetic energy is 80% O and 12% C, and the highest one's 73% C and 27% O. With the field that a long polar wave brings, the highest frequency in any direction is 1624 cm⁻¹."]}, "run_times": {"this_calculation": ["Our DFT code, r²SCAN DFPT Γ-point phonons, permittivity and Born charges with their ground state (12 atoms, 72 k-points): 87 s on 16 vCPUs (AMD EPYC)."]}}